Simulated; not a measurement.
{"formula": "BeI2", "space_group": "Ibam", "property": "Seebeck coefficient against doping and temperature", "of": {"carriers": "holes"}, "method": {"name": "Boltzmann equation at a constant relaxation time, on r²SCAN's bands with spin–orbit coupling and without rVV10", "program": "The DFT code and BoltzTraP2 26.3.1", "known_error": "In our only tests with gaps over 1 eV in r²SCAN, on three oxides and TiCoSb, whose gaps reach 2.2 eV, it fell short of all 14 measured coefficients, typically by a third."}, "notes": ["BoltzTraP2 interpolated the bands from 172 k-points that symmetry leaves distinct, and misses further points near the edges by about 1 meV.", "Each mass is that of one parabolic band with as many holes and the same conductivity or Seebeck coefficient.", "The values without an axis are for grains of all orientations side by side.", "While one sign of carrier conducts, the coefficient depends on how the relaxation time changes with energy, and not on its length. The second set of values has scattering in proportion to the density of states, which in doped crystals missed measurements by more, nearly always falling short, and sometimes had the wrong sign.", "Doping only moves the Fermi level in the static crystal's bands, which is crude at 10²¹ per cm³. Phonon drag and polarons are left out, and whether the crystal can be so doped or so heated isn't calculated.", "The remaining notes are on the crystal's structure and ground state.", "A real form can lie above another if it is made at high pressure or temperature. DFT can also misrank two forms, as r²SCAN puts rutile above anatase, and hcp Co above bcc.", "The gap of a halide in r²SCAN+rVV10 is typically 25 to 35% too narrow, by our tests.", "With spin–orbit coupling a gap in r²SCAN+rVV10 is usually too narrow, so it needn't be nearer the real one than the gap without."], "caution": "Some of these results are doubtful; see the notes after them.", "structure": {"cell": {"a": 5.985, "b": 11.329, "c": 6.01}, "sites": [["Be", "4a", 0, 0, 0.25], ["I", "8j", 0.224, 0.1186, 0]], "relaxed_in": "r²SCAN+rVV10", "starting_structure": "a measured one from the Crystallography Open Database"}, "values": {"net_doping_per_cm3": [1e+18, 1e+19, 1e+20, 1e+21], "seebeck_coefficient_microvolt_per_K": {"300 K": [487, 294, 139, 72], "600 K": [634, 437, 255, 122], "900 K": [716, 518, 325, 156]}, "seebeck_coefficient_with_scattering_by_density_of_states_microvolt_per_K": {"300 K": [403, 211, 57, 5], "600 K": [520, 324, 141, 23], "900 K": [602, 404, 212, 60]}, "seebeck_coefficient_by_axis_microvolt_per_K": {"a": {"300 K": [487, 294, 139, 71], "600 K": [633, 436, 254, 119], "900 K": [712, 515, 322, 151]}, "b": {"300 K": [479, 286, 131, 74], "600 K": [627, 430, 250, 124], "900 K": [713, 516, 323, 157]}, "c": {"300 K": [503, 311, 154, 72], "600 K": [648, 451, 266, 124], "900 K": [726, 528, 334, 161]}}, "conductivity_over_relaxation_time_1e18_per_ohm_m_s": {"300 K": [0.027, 0.26, 2.2, 15], "600 K": [0.019, 0.18, 1.7, 12], "900 K": [0.013, 0.13, 1.3, 10]}, "conductivity_over_relaxation_time_by_axis_1e18_per_ohm_m_s": {"a": {"300 K": [0.032, 0.31, 2.6, 18], "600 K": [0.022, 0.22, 2.0, 15], "900 K": [0.016, 0.16, 1.5, 12]}, "b": {"300 K": [0.034, 0.32, 2.6, 16], "600 K": [0.022, 0.21, 1.9, 14], "900 K": [0.015, 0.15, 1.4, 11]}, "c": {"300 K": [0.015, 0.15, 1.4, 10], "600 K": [0.012, 0.12, 1.1, 8.8], "900 K": [0.009, 0.09, 0.88, 7.2]}}, "fermi_level_below_the_valence_band_top_eV": {"300 K": [-0.08, -0.02, 0.06, 0.21], "600 K": [-0.24, -0.12, 0.01, 0.18], "900 K": [-0.44, -0.26, -0.08, 0.13]}, "conductivity_mass_in_electron_masses": {"300 K": [1.0, 1.1, 1.3, 1.9], "600 K": [1.5, 1.5, 1.7, 2.3], "900 K": [2.1, 2.1, 2.2, 2.8]}, "seebeck_mass_in_electron_masses": {"300 K": [0.95, 0.97, 1.2, 2.5], "600 K": [1.5, 1.5, 1.6, 2.3], "900 K": [1.9, 1.9, 1.9, 2.1]}, "highest_power_factor_over_relaxation_time_1e10_W_per_m_K2_s": {"300 K": 7.6, "600 K": 19, "900 K": 25}, "doping_at_that_power_factor_per_cm3": {"300 K": 1e+21, "600 K": 9e+20, "900 K": 9e+20}, "seebeck_coefficient_at_that_power_factor_microvolt_per_K": {"300 K": 72, "600 K": 128, "900 K": 166}, "with_a_coefficient_of_at_least_100_microvolt_per_K": {"highest_power_factor_over_relaxation_time_1e10_W_per_m_K2_s": {"300 K": 5.2}, "doping_at_that_power_factor_per_cm3": {"300 K": 3e+20}, "seebeck_coefficient_at_that_power_factor_microvolt_per_K": {"300 K": 101}}, "gap_of_these_bands_eV": 3.91}, "ground_state": {"method": "r²SCAN+rVV10", "program": "dft", "energy_above_hull_meV_per_atom": 13, "magnetic_order": "none"}, "notes_on_the_results": {"notes": ["The bands have a gap of 3.91 eV, against a gap of 4.25 eV without spin–orbit coupling.", "Within 0.3 eV of their top, the valence bands have maxima at Γ (one valley) and at Γ (one valley, 0.18 eV lower).", "The highest power factor is sought among the dopings of 10¹⁷ to 10²¹ per cm³ that give the coefficient the carriers' own sign, and leave the Fermi level within 0.5 eV of the gap. At 300 K it is still rising at one of those limits. At 300 K its coefficient is under 100 μV/K in size, so the carriers' own conduction of heat would leave a poor thermoelectric.", "The remaining notes are on the crystal's structure and ground state.", "The crystal lies 13 meV per atom above another structure of this formula, a measured one (COD 1526855) in space group I4_1/acd."]}, "run_times": {"this_property": ["r²SCAN single point, 2 runs (6 atoms): 6 s (48 k-points) and 10 s (200 k-points) on 4 vCPUs (AMD EPYC).", "r²SCAN single point with band energies, 3 runs (6 atoms, 48 k-points): from 6 s (bands at 11 k-points) to 11 s (bands at 77 k-points) on 4 vCPUs (AMD EPYC), summing to 24 s.", "r²SCAN+SOC single point with band energies, 3 runs (6 atoms, 48 k-points): from 6 s (bands at 40 k-points) to 12 s (bands at 120 k-points) on 16 vCPUs, summing to 27 s.", "BoltzTraP2, band interpolation and Boltzmann transport (6 atoms, 7 bands, 172 irreducible k-points): 5 s on 4 vCPUs (AMD EPYC).", "BoltzTraP2, band interpolation and search for valleys (6 atoms, 7 bands, 172 irreducible k-points): 2 s on 4 vCPUs (AMD EPYC).", "Together these used 10 vCPU-minutes."]}}